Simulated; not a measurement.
{"material": "amorphous C₅₆H₄₄ at 1.587 g/cm³", "nominal_atomic_percent": {"C": 56.0, "H": 44.0}, "how_its_cells_were_made": "Learned potentials (NEPs) cooled 6 melts of about 146 atoms (starting temperature 4000 K) at 8.8 to 35 K/ps, at the stated density. Of several coolings of each, the amorphous one of lowest energy was annealed by the learned potential PET-MAD. The amorphous ones were 6 from NEP89. VASP, in r²SCAN+rVV10 without spin, then relaxed each glass's atoms at 0 K. Springs hindered gas molecules from forming while it was hot. The density is an input. So fast a quench leaves far more dangling bonds than a real film has, and the composition may really crystallise or unmix.", "remarks": ["Some of these results are doubtful; see the notes after them."], "cell": "Number 2 of 6. One cell's values scatter about the glass's.", "atoms_in_the_cell": {"C": 82, "H": 64}, "structure": {"method": "A learned potential's quench, last relaxed in r²SCAN+rVV10 by our DFT code.", "cubic_cell_side_angstrom": 10.317, "positions_angstrom": {"C": [[4.93, 3.15, 10.16], [5.78, 4.99, 1.35], [8.59, 0.27, 6.75], [7.19, 0.19, 6.89], [8.9, 4.59, 9.81], [9.31, 8.2, 7.49], [5.56, 6.21, 7.12], [9.88, 9.82, 3.51], [2.16, 1.06, 5.37], [0.96, 0.79, 6.09], [10.26, 3.1, 0.88], [8.6, 5.91, 9.36], [8.09, 7.61, 7.69], [2.58, 2.54, 9.99], [7.98, 3.21, 3.19], [3.96, 2.79, 7.91], [2.79, 7.16, 3.66], [1.19, 3.17, 1.64], [4.14, 1.44, 4.14], [9.69, 1.96, 0.44], [0.08, 1.85, 6.19], [9.03, 1.55, 6.4], [0.73, 7.06, 6.16], [3.43, 3.58, 5.6], [1.79, 9.0, 6.99], [0.59, 9.85, 6.6], [2.12, 5.99, 1.72], [6.39, 1.2, 6.4], [6.01, 3.17, 4.89], [1.67, 7.08, 2.65], [4.72, 3.98, 1.02], [0.05, 0.66, 0.8], [8.18, 7.6, 3.83], [2.64, 8.3, 4.66], [6.59, 2.71, 3.5], [2.1, 7.8, 6.04], [5.32, 0.62, 3.73], [9.22, 3.79, 5.86], [4.48, 2.93, 4.71], [1.21, 4.37, 6.04], [0.75, 9.26, 9.41], [0.17, 3.26, 5.97], [6.29, 9.55, 1.14], [4.67, 8.25, 8.22], [3.28, 0.48, 4.93], [8.23, 2.69, 6.06], [6.76, 5.46, 7.69], [6.08, 2.55, 9.76], [7.85, 6.32, 8.29], [9.57, 9.54, 6.93], [1.23, 0.26, 10.11], [4.81, 6.94, 8.18], [6.68, 8.78, 2.3], [3.86, 8.91, 1.11], [6.47, 1.21, 3.4], [3.76, 2.84, 9.34], [7.97, 8.53, 2.68], [8.47, 2.24, 10.01], [9.36, 9.9, 1.08], [0.35, 5.62, 5.89], [9.11, 9.39, 2.3], [3.21, 3.48, 7.03], [2.0, 4.32, 7.37], [1.67, 1.5, 9.28], [3.82, 9.37, 4.88], [4.99, 9.51, 3.9], [2.94, 5.01, 2.61], [9.66, 4.39, 0.61], [6.86, 2.43, 5.89], [2.06, 4.24, 3.59], [8.66, 3.33, 9.0], [9.36, 5.23, 5.75], [3.49, 3.98, 1.6], [1.36, 8.36, 8.29], [7.22, 2.12, 0.19], [3.6, 6.08, 3.54], [1.1, 3.5, 3.03], [2.33, 4.18, 5.02], [5.06, 9.66, 0.64], [2.42, 3.13, 1.0], [5.64, 8.49, 3.3], [0.27, 7.43, 7.67]], "H": [[8.13, 4.24, 3.53], [2.17, 7.74, 8.69], [6.38, 4.78, 8.46], [1.48, 8.04, 2.16], [9.15, 6.69, 9.88], [5.4, 7.48, 3.57], [4.89, 5.46, 6.66], [9.15, 7.1, 3.76], [4.14, 7.97, 1.57], [1.34, 5.51, 1.15], [0.46, 0.08, 3.28], [2.65, 9.66, 7.1], [7.05, 1.66, 1.16], [5.74, 5.32, 2.39], [2.08, 0.03, 0.44], [8.74, 2.58, 3.64], [4.26, 9.11, 5.85], [4.92, 0.03, 10.13], [6.17, 4.25, 4.96], [2.84, 6.4, 0.99], [6.78, 4.61, 1.15], [8.14, 3.2, 2.12], [5.85, 6.9, 6.31], [10.06, 9.49, 9.08], [9.26, 0.12, 4.17], [0.32, 3.02, 3.61], [7.8, 3.41, 8.35], [8.14, 8.09, 4.81], [5.33, 1.01, 6.37], [4.11, 8.76, 8.98], [8.54, 5.93, 5.65], [9.88, 5.23, 1.26], [3.3, 9.47, 1.86], [10.19, 8.97, 4.11], [7.23, 8.08, 7.24], [0.6, 8.57, 10.25], [0.12, 6.52, 8.24], [2.34, 5.33, 7.62], [0.79, 1.96, 8.83], [3.17, 8.7, 0.29], [2.9, 7.21, 6.51], [5.66, 5.88, 0.72], [5.91, 3.14, 2.76], [4.42, 5.85, 4.21], [8.78, 9.53, 0.24], [7.43, 6.81, 3.84], [2.27, 1.15, 8.44], [4.38, 6.32, 8.97], [6.1, 2.17, 8.75], [1.41, 3.95, 8.2], [6.72, 9.66, 7.35], [0.74, 6.8, 3.17], [2.09, 2.07, 5.01], [4.87, 2.37, 7.52], [0.05, 7.63, 5.53], [7.07, 10.09, 0.63], [1.85, 8.91, 4.23], [9.54, 3.17, 8.36], [3.58, 1.67, 3.22], [7.36, 0.65, 3.16], [5.09, 8.88, 7.44], [7.17, 4.83, 6.9], [0.57, 0.89, 1.72], [4.34, 3.5, 3.79]]}}, "density": {"method": "It's an input.", "g_per_cm3": 1.59}, "pressure": {"method": "The static pressure at that density, in r²SCAN+rVV10 by our DFT code.", "known_error": "It was within 1.5 GPa of VASP's in 19 films. It depends on the quench, and isn't a prediction of a deposited film's stress.", "gpa": 1.6}, "thermal_conductivity": {"method": "Calculated by the harmonic theory of Allen and Feldman, in r²SCAN+rVV10 without spin, by our plane-wave PAW DFT code. That relaxed the cell's atoms again at its volume, to 0.003 eV/Å, and found its force constants by perturbation theory, at 500 eV and the k-point (¼, ¼, ¼). They were interpolated to 4×4×4 wavevectors, with the long-ranged forces of the Born charges. A mode's diffusivity sums its couplings to the others by the heat flux, and we gave that sum's delta function a Gaussian's standard deviation of 2.4 meV, which is four spacings of the lower half of the modes. The modes have Bose–Einstein statistics, and the structure is frozen at every temperature. Anharmonicity, the long free paths of sound waves, any electrons' heat and a film's interfaces are left out.", "known_error": "It failed its check, and can read far too low. For 17 films of silicon nitride, silicon and carbon at room temperature, it gave a median 0.7 of the measured value, and 0.4 to 1.0 for eight in ten. It told them apart no better than one constant does. Hydrogenated silicon came out at a third of the measured value, and a bulk diamond-like carbon at under a tenth. Three carbon films read 0.8 to 1.5 at room temperature, and 0.4 to 0.9 at 100 K.", "at_300_k_w_per_m_k": 0.759, "along_x_y_and_z_at_300_k_w_per_m_k": [0.851, 0.821, 0.604], "by_temperature_w_per_m_k": {"100 K": 0.304, "150 K": 0.451, "200 K": 0.574, "250 K": 0.675, "300 K": 0.759, "400 K": 0.884, "500 K": 0.969, "600 K": 1.03}}, "dielectric_response": {"method": "Perturbation theory in r²SCAN+rVV10 by our DFT code, on a shifted 2×2×2 mesh, with the ions' part from the harmonic modes at Γ. One soft mode can dominate that part in a cell.", "known_error": "These weren't checked against measurements, and defect levels in a quenched cell's gap can inflate them. In 16 cells the electronic constant was a median 7% above that of a method in VASP, and the static one 11%.", "electronic_dielectric_constant": 4.92, "static_dielectric_constant": 5.17, "mean_born_charges_e": {"C": -0.01, "H": 0.02}}, "notes_on_the_results": {"remarks": ["The cells together hold free molecules, which a real film might lose: 1 C3H6, 1 CH4."]}, "run_times": ["r²SCAN+rVV10 relaxation, perturbation theory with a field and Allen–Feldman sums in our DFT code (146 atoms): 832 s on 16 vCPUs (AMD EPYC)."]}